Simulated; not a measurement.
{"formula": "Mg2SnS4", "space_group": "Pnma", "property": "point defect", "of": {"defect": "interstitial H"}, "method": {"name": "r²SCAN supercell at one k-point, searched from several starting structures in PBEsol, corrected for its size, and set against HSE06's band edges", "program": "VASP 6.6.1, with our DFT code for the band edges and the permittivity, and pydefect 0.10.1 for the correction"}, "notes": ["Charges from +1 to −3 were calculated, in a supercell of 56 atoms whose images lie 9.8 Å apart. There, at one mean-value k-point, away from Γ, VASP relaxed 17 defect structures with PBEsol, and then, with r²SCAN, the best at each charge that the defect held. A relaxation stops, often at its first step in the second functional, once it is predicted to gain under 4 meV more in the first or 8 meV in the second, and that gain is counted. One that runs out of steps may have up to 50 meV left. The size correction (after Kumagai and Oba) uses a static permittivity of 9.5 to 10.8 by axis.", "Only its likeliest places were calculated, so a lower one may have been missed. Only the nearest neighbours are listed, so longer bonds may be left out. HSE06 often makes so wide a gap too narrow, by a few tenths of an eV or, in the widest, by over 2 eV, so levels may lie further from one edge or both than is given, and one just inside the true gap may be missed. The edges' error also passes into the formation energies of charged states, and of those with a shallow or localised carrier.", "The remaining notes are on the crystal's structure and ground state.", "The gap in r²SCAN is typically 20 to 30% too narrow, by our tests."], "caution": "Some of these results are doubtful; see the notes after them.", "values": {"host_band_gap_eV": 3.24, "stable_charges": null, "transition_levels": [{"charges": "+1/0", "above_valence_band_eV": null, "below_conduction_band_eV": null}, {"charges": "0/-1", "above_valence_band_eV": null, "below_conduction_band_eV": null}], "formation_energy_with_fermi_level_at_valence_band_top_eV": {"+1": -0.41, "0": null, "-1": 4.05, "-2": 7.6, "-3": 10.89}, "formation_energy_with_fermi_level_in_mid_gap_eV": null, "growth_for_these_energies": {"favours_the_defect": "most", "chemical_potentials_from_elements_at_0_K_eV": {"H": -0.71}, "in_equilibrium_with": ["H₂ gas at 1000 K and 1 bar"]}, "unpaired_electrons": {"+1": 0, "0": 1, "-1": 0}}, "structure": {"cell": {"a": 13.011, "b": 7.541, "c": 6.242}, "sites": [["Mg", "4a", 0, 0, 0], ["Mg", "4c", 0.2306, 0.25, 0.4987], ["Sn", "4c", 0.41, 0.25, 0.9247], ["S", "4c", 0.0752, 0.25, 0.7511], ["S", "4c", 0.4078, 0.25, 0.3036], ["S", "8d", 0.1683, 0.5041, 0.2428]], "relaxed_in": "r²SCAN", "starting_structure": "a calculated one from the Materials Project"}, "ground_state": {"method": "r²SCAN", "program": "our DFT code", "energy_above_hull_meV_per_atom": 10, "magnetic_order": "none"}, "notes_on_the_results": {"notes": ["Aligned by the mean electrostatic potential, HSE06's valence-band top lies 0.42 eV below r²SCAN's, and its conduction-band bottom 0.14 eV above r²SCAN's, whose gap is 2.69 eV with the supercell's settings. These values leave out spin–orbit coupling, which hardly changes the ground state's gap. Unless it is said below, a deep level stays put while those edges move, so its depth changes by that edge's shift.", "At a charge of +1, it has 1 S at 1.37 Å. At a charge of −1, it has 2 Sn at 1.88 Å. At a charge of 0 the defect has the localised electron. 35% of its orbital is on one Sn, with 50% in all on three S nearby. The Sn's 4 bonds to S, of 2.35 to 2.52 Å, lengthen by between 0.10 and 0.20 Å. The Sn moves 0.26 Å relative to those neighbours.", "At a charge of −3 it or the atoms near it can rearrange, but the best such structure that was found misses being stable by 0.35 eV where it comes nearest: it has 1 Sn at 1.73 Å.", "The following capture's numbers are only for information, and aren't settled, since the energy of one of its two charges isn't. At a charge of 0 the defect can capture a hole from the valence-band top, which frees 2.22 eV. The atoms then move, by 4.3 amu^½ Å in mass-weighted distance, and give 0.89 eV to phonons, so the emission peaks at 1.33 eV. Of that relaxation, 0.17 eV is the correction for the cell's size, mostly for the ions' polarisation beyond it. The motion and its forces are only those within the cell. By the forces that set off that motion, the phonons' mean energy is 32 meV, and so the Huang–Rhys factor is 28. That makes the band 0.40 eV wide at half its height in the cold, and 0.54 eV at 300 K. The two states' parabolas cross 0.49 eV up, which is the classical barrier to capture without light. Any error in HSE06's gap passes into these energies.", "At a charge of 0 the electron is loosely trapped. In our tests such ones came out up to 1.1 eV deeper than in HSE06, so that charge's energy and levels aren't settled. That charge may be the lowest in mid-gap, so the energy there isn't settled.", "These numbers aren't settled, and are only for information. The charges that came out stable are +1, 0 and −1. With the Fermi level at the valence-band top, the formation energy came out at 1.81 eV at a charge of 0. A localised carrier's energy is from an orbital of the distorted cell without it, and moves with its band edge from r²SCAN to HSE06. Counted from the valence-band top, the runs put the level (+1/0) at 2.22 eV and the level (0/−1) at 2.24 eV. In mid-gap the formation energy came out at 1.21 eV.", "H₂ is taken as no richer than at 1000 K and 1 bar, and all else is at 0 K. Steam and hydrogen's other gaseous compounds are counted only as solids at 0 K, so in a crystal that hydrogen reduces easily the true formation energy is higher. With the Fermi level less than 0.41 eV above the valence-band top its energy is below zero, so it would form until it had pushed the Fermi level back."], "on_the_method": {"known_error": "This sort of defect wasn't checked systematically, but donors' levels deeper than 0.1 eV were 0.4 eV from measured ones on average, and anion vacancies' 0.6 eV; formation energies were 0.5 eV off for Schottky and Frenkel pairs, nearly all in halides, and a like calculation of neutral oxygen vacancies was 0.8 eV off."}}, "run_times": {"this_property": ["Our DFT code, r²SCAN single point (28 atoms, 18 k-points): 11 s on 4 vCPUs (AMD EPYC).", "Our DFT code, HSE06 single point (28 atoms, 18 k-points): 98 s on 32 vCPUs (Intel Xeon).", "Our DFT code, r²SCAN single point with band energies (28 atoms, 32 k-points, bands at 4 k-points): 16 s on 4 vCPUs (AMD EPYC).", "Our DFT code, r²SCAN DFPT Γ-point phonons, permittivity and Born charges with their ground state (28 atoms, 24 k-points, further k-points of its own for the field's response): 2.8 min on 16 vCPUs (AMD EPYC).", "pydefect, finite-size charge corrections, 24 runs: 2 to 3 s each on 4 vCPUs, summing to 49 s.", "Its runs, timed or not, include those on the perfect crystal, and any on an element, but not those behind its hull of competing phases."]}}